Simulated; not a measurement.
{"formula": "YScPt2", "space_group": "P4/mmm", "property": "electric field gradients and quadrupole couplings", "method": {"name": "r²SCAN", "program": "dft", "known_error": "These runs use's own PAW data, which differ from the ground state's."}, "notes": ["The gradients are for atoms at rest. Vzz is the tensor's principal value of largest size. A coupling is the size of eQVzz/h, for the isotope's tabulated quadrupole moment Q (Stone, IAEA, INDC(NDS)-0833, 2021).", "Spin–orbit coupling is left out, which can move the gradients at and beside Pt. In our tests it moved some heavy elements' by next to nothing, and Bi's in Bi₂Se₃ by over half.", "We haven't compared a gradient at Pt with measurement, so the known error doesn't cover it."], "caution": "Some of these results are doubtful; see the notes after them.", "values": {"sites": {"Y": {"Vzz_1e21_V_per_m2": -2.81, "asymmetry": 0.0}, "Sc": {"Vzz_1e21_V_per_m2": 0.85, "asymmetry": 0.0, "isotope": "45Sc", "quadrupole_coupling_size_MHz": 4.52, "highest_NQR_line_MHz": 0.969}, "Pt": {"Vzz_1e21_V_per_m2": -3.16, "asymmetry": 0.0, "Vzz_axis": "along c (towards a neighbouring Pt)"}}}, "structure": {"cell": {"a": 3.371, "c": 6.823}, "sites": [["Y", "1a", 0, 0, 0], ["Sc", "1b", 0, 0, 0.5], ["Pt", "2h", 0.5, 0.5, 0.2737]], "relaxed_in": "r²SCAN", "starting_structure": "a calculated one from the Alexandria database"}, "ground_state": {"method": "r²SCAN", "program": "dft", "energy_above_hull_meV_per_atom": 64, "magnetic_order": "none"}, "notes_on_the_results": {"notes": ["By Löwdin's projections in the DFT code, Pt's d orbitals hold 9.06 electrons, and dxy + dx²−y² − (dxz + dyz)/2 − dz² is 0.00, with z along the axis of Vzz. These counts move charge from anions to cations, so they compare only between sites with like neighbours, and to about 0.03 electron. A positive imbalance makes Vzz more positive, but uneven p orbitals, which aren't counted, often outweigh it.", "The gradient at Pt is what is left of large parts that cancel.", "At Y and Sc, a coarser mesh of k-points may change the gradient by up to a quarter, or by 0.04 × 10²¹ V/m² where it is small.", "The remaining notes are on the crystal's structure and ground state.", "The crystal lies 64 meV per atom above another structure of this formula, one from our own calculations in space group Cmcm."]}, "run_times": {"this_property": ["r²SCAN single point with electric field gradients (4 atoms, 12,672 k-points): 1.9 min on 4 vCPUs (Intel Xeon).", "r²SCAN single point with electric field gradients on a coarser k-mesh as a check (4 atoms, 5,202 k-points): 59 s on 4 vCPUs (Intel Xeon).", "r²SCAN single point (4 atoms, 2,700 k-points): 29 s on 4 vCPUs (Intel Xeon).", "Together these used 13 vCPU-minutes."]}}